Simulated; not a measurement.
{"formula": "La3CO2", "space_group": "Immm", "property": "plasma frequency and Fermi velocity", "method": {"name": "r²SCAN", "program": "The DFT code and BoltzTraP2 26.3.1", "known_error": "In our tests on 28 metals, its plasma frequencies missed the measured ones by 13% in the median and were mostly too high, most of all in the magnets Fe and FeSn, at 1.7 and 2.6 times the measured."}, "notes": ["BoltzTraP2 interpolated the bands from 308 irreducible k-points. The sums over the Fermi surface are at 300 K, without spin–orbit coupling. The plasma frequency is Drude's, unscreened. All electrons are taken to have one mean free path λ, which isn't calculated. Correlations that make electrons heavier are left out."], "structure": {"cell": {"a": 3.755, "b": 5.273, "c": 11.154}, "sites": [["La", "2a", 0, 0, 0], ["La", "4i", 0, 0, 0.3343], ["C", "2d", 0.5, 0, 0.5], ["O", "4j", 0.5, 0, 0.1612]], "relaxed_in": "r²SCAN", "starting_structure": "a calculated one from the Alexandria database"}, "values": {"plasma_frequency_eV": 3.95, "rms_fermi_velocity_1e5_m_per_s": 6.56, "resistivity_times_mean_free_path_1e-16_ohm_m2": 21.1, "lowest_plasma_frequency_eV": 3.78, "highest_plasma_frequency_eV": 4.14, "resistivity_times_mean_free_path_along_best_axis_1e-16_ohm_m2": 19.9, "resistivity_times_mean_free_path_along_worst_axis_1e-16_ohm_m2": 22.3}, "ground_state": {"method": "r²SCAN", "program": "dft", "energy_above_hull_meV_per_atom": 0, "magnetic_order": "none"}, "notes_on_the_results": {"notes": ["The plasma frequency is 4.14 eV along b, 3.94 along c and 3.78 along a, with a root mean square of 3.95. On their own k-mesh, these sums have 0.26 states per eV and atom at the Fermi level.", "The resistivity times λ is 19.9 × 10⁻¹⁶ Ω m² along b, 21.2 along c and 22.3 along a, with a harmonic mean of 21.1."]}, "run_times": {"this_property": ["r²SCAN single point with band energies (6 atoms, 432 k-points, bands at 112 k-points): 17 s on 4 vCPUs (AMD EPYC).", "r²SCAN single point with band energies, 2 runs (6 atoms, 432 k-points): 8 s (bands at 320 k-points) and 10 s (bands at 308 k-points) on 16 vCPUs (AMD EPYC).", "BoltzTraP2, band interpolation and Boltzmann transport, 2 runs (6 atoms, 4 bands): 6 s (112 irreducible k-points) and 6 s (308 irreducible k-points) on 4 vCPUs (AMD EPYC).", "Together these used 6.7 vCPU-minutes."]}}